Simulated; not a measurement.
{"formula": "Sr2LaIrO6", "space_group": "R-3", "property": "magnetic ground state among collinear orders", "method": {"name": "r²SCAN", "program": "dft", "known_error": "On oxides and halides that come out as metals without a U in our tests, it told rightly whether a magnet has a net moment or is an antiferromagnet in 25 of 44, and gave moments to 32 of 38 that have no magnetic order. Its competing phases and elements may have used one too. Put on one zero, their energies agreed within 0.13 meV per atom in nine of ten, but about one magnetic run in fifty ended in another state."}, "notes": ["The moments are spins alone, and a site's is that within a sphere whose radius is about 0.4 of its atom's shortest bond. That holds only a third to three quarters of a 4d or 5d ion's spin.", "The values with spin–orbit coupling rest on a further run, with no atom moved and the spins started along c. All the others leave it out.", "Without a U, r²SCAN can turn an insulating oxide or halide with moments into a metal.", "The magnetic orders were compared without spin–orbit coupling, which is strong on Ir, and can change which is lowest.", "r²SCAN can give a metal moments that are too large, or that the real one lacks, and can choose the wrong order."], "caution": "Some of these results are doubtful; see the notes after them.", "values": {"magnetic_order": "ferromagnetic", "kind_of_order_is_decided_in_this_method": true, "net_moment_μB_per_formula_unit": 2.0, "magnetisation_T": 0.16, "site_moments_μB": {"Ir": 0.89, "O": 0.11}, "spin_polarisation_at_fermi_level_percent": -100, "whole_band_gap_of_the_insulating_spin_eV": 3.32, "with_spin_orbit": {"sizes_of_spin_moments_μB": {"Ir": 0.76}, "net_spin_moment_μB_per_formula_unit": 1.74}, "without_it_on_the_same_k_points": {"sizes_of_spin_moments_μB": {"Ir": 0.89}, "net_spin_moment_μB_per_formula_unit": 2.0}, "list_of_orders": [{"order": "parallel spins", "energy_meV_per_magnetic_atom": 0}, {"order": "spins opposed in 1/3 of the Ir–Ir pairs at 5.83 Å and 1/3 at 6.06 Å", "energy_meV_per_magnetic_atom": 8.1}, {"order": "spins opposed in 1/3 of the Ir–Ir pairs at 5.83 Å and 2/3 at 6.06 Å", "energy_meV_per_magnetic_atom": 13.2}, {"order": "spins opposed in 2/3 of the Ir–Ir pairs at 5.83 Å and 2/3 at 6.06 Å", "energy_meV_per_magnetic_atom": 16.5}, {"order": "spins opposed in all of the Ir–Ir pairs at 5.83 Å and none at 6.06 Å", "energy_meV_per_magnetic_atom": 21}]}, "structure": {"cell": {"a": 6.058, "c": 13.977}, "sites": [["Sr", "6c", 0, 0, 0.2637], ["La", "3a", 0, 0, 0], ["Ir", "3b", 0, 0, 0.5], ["O", "18f", 0.0402, 0.4351, 0.2467]], "relaxed_in": "r²SCAN", "starting_structure": "a calculated one, made by putting other elements into a structure from the Materials Project or the Crystallography Open Database and relaxing it with the learned potential PET-OMat"}, "ground_state": {"method": "r²SCAN", "program": "dft", "energy_above_hull_meV_per_atom": 40}, "notes_on_the_results": {"notes": ["By their coarse meshes of k-points, the list's energies can be several meV off.", "The polarisation is averaged over about 0.1 eV, and is negative since it favours the minority spin.", "Another structure of this formula, one built by analogy with a form of Sr₂CeIrO₆, in space group P2_1/c, lies 6 meV per atom below the crystal.", "This is the lowest state found from eight collinear starts. The list's distances and energies, per Ir, are from rougher runs with fewer k-points, on the structure relaxed from parallel spins. With the two compared states relaxed and with the full k-points, the best other state of short period lies 12.1 meV per Ir higher. An order that turns over less often, as with two layers up and two down, lies closer to parallel spins, at +7.6 meV per Ir with the full k-points, but isn't counted as the best other state. The list leaves out the state without moments, which lies at +380.", "The Ir ions lie on a symmetry axis and, by a rough count from the net moment, may have their d level partly filled. Uniform strains that split it led to no clearly lower state, but no run started from a Jahn–Teller distortion that alternates from ion to ion. So r²SCAN could have missed a gap that needs such a distortion, or an order of the orbitals or charges.", "It is a half-metal, with its gap in the majority spin.", "Spin–orbit coupling takes the ground state's density of states at the Fermi level from 0.17 to 0.20 per eV per atom.", "By the formula's charges, its Ir has four 5d electrons, and in an octahedron spin–orbit coupling usually leaves such an ion with no moment (J = 0). So the real crystal may well have no moments on Ir, and no order of them. In our tests K₂OsBr₆ and Ba₂YIrO₆ kept their moments even with the coupling, though both are really non-magnetic (Warzanowski et al., doi:10.1103/PhysRevB.108.125120, 2023; and Hammerath et al., arXiv:1707.06027, 2017)."]}}